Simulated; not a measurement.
{"formula": "C5H9N3O", "space_group": "P2_1/c", "property": "band gap", "method": {"name": "HSE06, without phonons or spin–orbit coupling, but for the values that name the coupling", "program": "dft", "known_error": "In our tests on crystals of molecules or rare-gas atoms, HSE06's gap was 2 to 4.6 eV narrower than our G₀W₀'s and 3.8 narrower than one measured band gap, though 0.3 above one edge of absorption."}, "values": {"band_gap_eV": 5.48, "gap_type": "direct", "valence_top_at": "Γ", "conduction_bottom_at": "Γ", "least_direct_gap_eV": 5.48, "band_gap_with_spin_orbit_eV": 5.48}, "structure": {"cell": {"a": 8.757, "b": 5.334, "c": 14.185, "beta": 120.55}, "sites": [["C", "4e", 0.051, 0.0985, 0.1601], ["C", "4e", 0.0743, 0.2383, 0.591], ["C", "4e", 0.1762, 0.1765, 0.2654], ["C", "4e", 0.3966, 0.5267, 0.3417], ["C", "4e", 0.4183, 0.5742, 0.6172], ["H", "4e", 0.0043, 0.2355, 0.5026], ["H", "4e", 0.0374, 0.0599, 0.8619], ["H", "4e", 0.1449, 0.5581, 0.8652], ["H", "4e", 0.3442, 0.0769, 0.4219], ["H", "4e", 0.3233, 0.0486, 0.0513], ["H", "4e", 0.3296, 0.5826, 0.1001], ["H", "4e", 0.3669, 0.5304, 0.4078], ["H", "4e", 0.3858, 0.7181, 0.3118], ["H", "4e", 0.3873, 0.5661, 0.683], ["O", "4e", 0.4068, 0.6761, 0.0799], ["N", "4e", 0.2013, 0.0702, 0.647], ["N", "4e", 0.2131, 0.0973, 0.3671], ["N", "4e", 0.2608, 0.123, 0.7543]], "relaxed_in": "r²SCAN+rVV10", "starting_structure": "a measured one from the Crystallography Open Database"}, "ground_state": {"method": "r²SCAN+rVV10", "program": "dft", "energy_above_hull_meV_per_atom": 201, "band_gap_eV": 4.53, "magnetic_order": "none"}, "notes_on_the_results": {"notes": ["Spin–orbit coupling doesn't change the gap in r²SCAN on this structure, and so is taken not to change HSE06's.", "The remaining notes are on the crystal's structure and ground state.", "Its volume ends 8% smaller than in the measured structure from which it began. The calculation leaves out thermal and zero-point expansion.", "Another structure of this formula, in space group P2_1/c too, made of separate C₅H₉ON₃ molecules whose atoms are bonded differently, lies 10 meV per atom below the crystal."]}, "run_times": {"this_property": ["HSE06 single point with band energies (72 atoms, 12 k-points, bands at 7 k-points): 21 s on 16 vCPUs (AMD EPYC).", "r²SCAN single point, 2 runs (72 atoms): 6 s (18 k-points) and 13 s (72 k-points) on 16 vCPUs (AMD EPYC).", "r²SCAN single point with band energies, 3 runs (72 atoms, 18 k-points): from 7 s (bands at 15 k-points) to 22 s (bands at 56 k-points) on 16 vCPUs (AMD EPYC), summing to 36 s.", "r²SCAN+SOC single point with band energies (72 atoms, 18 k-points, with a search for the band edges over many further k-points): 22 s on 16 vCPUs (AMD EPYC).", "Together these used 26 vCPU-minutes.", "Of these, the runs added for a study of the band edges with spin–orbit coupling (methods run: r²SCAN, r²SCAN+SOC) used 21 vCPU-minutes.", "A calculation may also rest on runs that weren't added for it."]}}